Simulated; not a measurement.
{"formula": "AgHg2InSe4", "space_group": "Cm", "property": "electric field gradients and quadrupole couplings", "method": {"name": "r²SCAN+rVV10", "program": "dft", "known_error": "These runs use's own PAW data, which differ from the ground state's."}, "notes": ["The gradients are for atoms at rest. Vzz is the tensor's principal value of largest size. A coupling is the size of eQVzz/h, for the isotope's tabulated quadrupole moment Q (Stone, IAEA, INDC(NDS)-0833, 2021). A site's number counts its element's sites in the structure's order.", "Spin–orbit coupling is left out, which can move the gradients at and beside Hg and In. In our tests it moved some heavy elements' by next to nothing, and Bi's in Bi₂Se₃ by over half.", "The remaining notes are on the crystal's structure and ground state.", "r²SCAN+rVV10 puts Cu's and Ag's filled d levels too high, so such a compound's gap is typically 0.6 to 1.1 eV too narrow, and can close."], "caution": "Some of these results are doubtful; see the notes after them.", "structure": {"cell": {"a": 15.786, "b": 4.29, "c": 7.438, "beta": 116.58}, "sites": [["Ag", "2a", 0, 0, 0], ["Hg", "2a", 0.2285, 0, 0.8406], ["Hg", "2a", 0.7594, 0, 0.4211], ["In", "2a", 0.4927, 0, 0.4447], ["Se", "2a", 0.0417, 0, 0.6841], ["Se", "2a", 0.3079, 0, 0.2674], ["Se", "2a", 0.57, 0, 0.2079], ["Se", "2a", 0.8151, 0, 0.8065]], "relaxed_in": "r²SCAN+rVV10", "starting_structure": "a calculated one, made by putting other elements into a structure from the Materials Project or the Crystallography Open Database and relaxing it with the learned potential PET-OMat"}, "values": {"sites": {"Ag": {"Vzz_1e21_V_per_m2": 6.75, "asymmetry": 0.19}, "Hg1": {"Vzz_1e21_V_per_m2": 24.8, "asymmetry": 0.11, "Vzz_axis": "at 76° to its shortest bond (to Se)", "isotope": "201Hg", "quadrupole_coupling_size_MHz": 232, "highest_NQR_line_MHz": 116}, "Hg2": {"Vzz_1e21_V_per_m2": -12.6, "asymmetry": 0.01, "Vzz_axis": "towards a neighbouring Se", "isotope": "201Hg", "quadrupole_coupling_size_MHz": 118, "highest_NQR_line_MHz": 58.8}, "In": {"Vzz_1e21_V_per_m2": -8.58, "asymmetry": 0.17, "isotope": "115In", "quadrupole_coupling_size_MHz": 160, "highest_NQR_line_MHz": 26.6}, "Se1": {"Vzz_1e21_V_per_m2": -10.8, "asymmetry": 0.3}, "Se2": {"Vzz_1e21_V_per_m2": 8.73, "asymmetry": 0.41}, "Se3": {"Vzz_1e21_V_per_m2": 16.4, "asymmetry": 0.85}, "Se4": {"Vzz_1e21_V_per_m2": -6.76, "asymmetry": 0.28}}}, "ground_state": {"method": "r²SCAN+rVV10", "program": "dft", "energy_above_hull_meV_per_atom": 29, "magnetic_order": "none"}, "notes_on_the_results": {"notes": ["At Ag, In, Se1, Se2, Se3 and Se4, a coarser mesh of k-points may change the gradient by up to a quarter, or by 0.04 × 10²¹ V/m² where it is small.", "We haven't compared a gradient at Hg1 and Hg2 with measurement, so the known error doesn't cover it.", "Where the asymmetry is near 1, Vzz's sign and axis say little."]}, "run_times": {"this_property": ["r²SCAN+rVV10 single point with electric field gradients (8 atoms, 1,980 k-points): 65 s on 16 vCPUs (Intel Xeon).", "r²SCAN+rVV10 single point with electric field gradients on a coarser k-mesh as a check (8 atoms, 800 k-points): 4.6 min on 4 vCPUs (Intel Xeon).", "Together these used 36 vCPU-minutes."]}}